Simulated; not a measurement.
{"formula": "Pd2MnIn", "space_group": "Fm-3m", "property": "surface energy and work function", "of": {"face": "(1 1 1)", "termination": "half a plane of Mn, with Pd at 0.92 Å beneath it as cut"}, "method": {"name": "r²SCAN on a slab", "program": "dft", "known_error": "In our r²SCAN tests on four faces of Fe and Ni, work functions were 0.25 to 1.0 eV too low, and Fe's mean surface energy matched measurement; other magnets' are untested."}, "notes": ["The slab was started in the crystal's magnetic order, and no other was tried at the face.", "The surface stress is rough: in our test on one face of a metal, it went from 0.8 to 1.9 N/m with the mesh and the thickness.", "The moments are sizes, for each element's outermost atoms, however deep those lie. Each is within a sphere whose radius is about 0.4 of its atom's shortest bond, so a change in that bond at the face changes the value by that alone.", "The cut leaves half of one plane on each side, and a face that ends in a whole plane can have very different values.", "The cut breaks 22.7 Pd–Mn (2.76 Å), 17.0 Mn–In (3.19 Å), 17.0 Pd–Pd (3.19 Å) and 11.4 Pd–In (2.76 Å) bonds per nm², for the two new faces together.", "The slab is bare and stoichiometric. A learned potential (PET-OMat) chose its cut and starting positions, from which r²SCAN relaxed it. A reconstruction may have been missed, and no other thickness was tried.", "The remaining notes are on the crystal's structure and ground state.", "r²SCAN can give a metal moments that are too large, or that the real one lacks, and can choose the wrong order."], "caution": "The crystal's structure or ground state is in some doubt; see the notes after the results.", "structure": {"cell": {"a": 6.376}, "sites": [["Pd", "8c", 0.25, 0.25, 0.25], ["Mn", "4a", 0, 0, 0], ["In", "4b", 0.5, 0.5, 0.5]], "relaxed_in": "r²SCAN", "starting_structure": "a calculated one from the Materials Project", "slab": {"atoms": 24, "thickness_A": 11.0, "surface_cell": {"a": 4.51, "b": 7.81, "gamma": 90.0}}}, "values": {"surface_energy_J_per_m2": 1.44, "work_function_eV": 3.81, "tensile_surface_stress_averaged_over_directions_N_per_m": 0.3, "outer_atoms_move_out_from_slab_middle_A": {"Mn": -0.23}, "moment_within_spheres_of_topmost_atoms_μB": {"Mn": 4.3}, "their_moment_within_spheres_in_the_crystal_μB": {"Mn": 4.22}}, "ground_state": {"method": "r²SCAN", "program": "dft", "energy_above_hull_meV_per_atom": 0, "magnetic_order": "ferromagnetic", "kind_of_order_is_decided_in_this_method": false}, "notes_on_the_results": {"notes": ["Another cut of this face gives 1.4 J/m², as the mean of its two sides.", "The remaining notes are on the crystal's structure and ground state.", "The magnetic order is undecided, since the lowest states are too close to rank with confidence."]}, "run_times": {"this_property": ["The learned potential PET-OMat, first guess at the structure, which DFT may not use (4 atoms): 9 s on 4 vCPUs (Intel Xeon).", "The learned potential PET-OMat, screening and relaxations of candidate slabs, 3 runs (at most 96 atoms): from 23 s (1 face) to 66 s (8 faces) on 16 vCPUs (AMD EPYC), summing to 1.9 min.", "r²SCAN relaxation in a fixed cell, 5 runs (spin-polarised, cell with vacuum, 4 steps): from 19 s (12 atoms, 64 k-points) to 80 s (32 atoms, 36 k-points) on 16 vCPUs (AMD EPYC), summing to 4.0 min.", "r²SCAN single point, 7 runs (spin-polarised): from 22 s (12 atoms, 144 k-points, cell with vacuum) to 93 s (32 atoms, 81 k-points, cell with vacuum) on 16 vCPUs (AMD EPYC), summing to 6.2 min.", "r²SCAN single point, 3 runs (4 atoms, spin-polarised): from 56 s (2,592 k-points) to 1.9 min (3,132 k-points) on 4 vCPUs (AMD EPYC), summing to 4.1 min.", "Together these used 3.5 vCPU-hours.", "These runs were for 5 cuts of its faces together."]}}